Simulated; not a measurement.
{"formula": "Ba2EuReO6", "space_group": "Fm-3m", "property": "magnetic ordering temperature, exchange couplings and magnons", "method": {"name": "r²SCAN+U (U = 5.4 eV on Eu) linear response, with a classical Monte Carlo", "program": "The DFT code and UppASD 6.0.2", "known_error": "Our tests had too few crystals with such spins to give its error."}, "notes": ["The spins are turned slightly, with all the electrons free to relax, and the energy is mapped on E = −Σ J e·e over pairs of unit vectors, so a positive J favours parallel spins.", "The response is on a k-mesh of 512 points, with 112 empty bands and a smearing of 0.1 eV.", "The Curie–Weiss temperature is much rougher than an ordering temperature, and can have the wrong sign where couplings compete.", "The values leave out spin–orbit coupling.", "The remaining notes are on the crystal's structure and ground state.", "r²SCAN puts Eu's filled 4f levels too high, which narrows the gap of a compound of divalent Eu or closes it, and its volume can be 5% too small. It also binds trivalent Eu too weakly, by about 0.6 eV for each Eu atom beyond its usual error, in our test against measurement.", "Without a U, r²SCAN can turn an insulating oxide or halide with moments into a metal.", "The magnetic orders were compared without spin–orbit coupling, which is strong on Re, and can change which is lowest.", "r²SCAN can give a metal moments that are too large, or that the real one lacks, and can choose the wrong order."], "caution": "Some of these results are doubtful; see the notes after them.", "structure": {"cell": {"a": 8.503}, "sites": [["Ba", "8c", 0.25, 0.25, 0.25], ["Eu", "4a", 0, 0, 0], ["Re", "4b", 0.5, 0.5, 0.5], ["O", "24e", 0.2724, 0, 0]], "relaxed_in": "r²SCAN", "starting_structure": "a calculated one from the Materials Project"}, "values": {"curie_temperature_K": null}, "ground_state": {"method": "r²SCAN", "program": "dft", "energy_above_hull_meV_per_atom": 0, "magnetic_order": "ferromagnetic"}, "notes_on_the_results": {"notes": ["None of the figures below is given as a value, since its Eu has the moment of the trivalent ion, whose real orbital moment cancels its spin, so that the real crystal may lack the model's spins on Eu.", "An oxide or a halide without a gap is often a false metal, whose couplings can be far from the real crystal's.", "In this calculation it is a metal. Its spins are Eu 7.98 μB, with what they induce around them. The moment on Re (0.56 μB) counts as induced, and not as a spin.", "The chief couplings in meV, each with the first atom's number of such neighbours: Eu–Eu +2.00 (12 at 6.01 Å), +0.36 (6 at 8.50 Å), +0.12 (24 at 10.41 Å). They are chosen by strength, number and nearness, and the strongest left out is Eu–Eu −0.12 (24 at 13.44 Å).", "All of one atom's couplings add up to: Eu +27.1 meV. The model fades them out between 7 and 14 Å, and each sum is of the faded ones, though the chief couplings are given whole.", "In the model this order is stable against every small turn, so no spiral, canting or other order lies lower.", "In a classical Monte Carlo (UppASD) it orders at 87 K, against 105 K in mean field. The Curie–Weiss temperature is +105 K.", "Magnons, by UppASD's linear spin-wave theory without anisotropy: their band is 8.5 meV wide, and the stiffness D of ħω = Dq² is 47 meV Å². That is an exchange stiffness A of 0.98 pJ/m. The higher magnons would be broadened by the electrons' spin flips.", "The remaining notes are on the crystal's structure and ground state.", "Its Eu has a moment of about 6 μB, which marks it as trivalent, or nearly so. The real trivalent ion has no moment in its ground state, since its orbital moment, which is left out here, cancels its spin. r²SCAN also puts its one empty majority-spin 4f level at or just above the Fermi level, which closes any real gap or makes it far too narrow.", "The Re ions lie on a symmetry axis and, by a rough count from the net moment, may have their d level partly filled. Uniform strains that split it led to no clearly lower state, but no run started from a Jahn–Teller distortion that alternates from ion to ion. So r²SCAN could have missed a gap that needs such a distortion, or an order of the orbitals or charges."]}, "run_times": {"this_property": ["r²SCAN+U single point (10 atoms, 5×5×5 k-mesh, spin-polarised, light settings): 11 s on 4 vCPUs (AMD EPYC).", "r²SCAN+U single point with exchange couplings (10 atoms, 8×8×8 k-mesh, spin-polarised): 2.1 min on 16 vCPUs (AMD EPYC).", "UppASD, classical Heisenberg Monte Carlo temperature scan with the model's ground state and spin waves (1 spin and 39 couplings per cell, supercells of some thousands of spins): 23 s on 16 vCPUs (AMD EPYC).", "Together these used 40 vCPU-minutes."]}}